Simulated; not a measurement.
{"formula": "LaMg3Co", "space_group": "P2_1/m", "property": "magnetic ground state among collinear orders", "method": {"name": "r²SCAN", "program": "dft", "known_error": "On metals of V to Ni other than oxides and halides in our tests, it told rightly whether a magnet has a net moment or is an antiferromagnet in 82 of 96, made strong magnets' net moments 14% too large on average, and gave moments to 13 of 22 that have no magnetic order. Its competing phases and elements may have used any of our builds. Put on one zero, their energies agreed within 0.13 meV per atom in nine of ten, but about one magnetic run in fifty ended in another state."}, "notes": ["r²SCAN puts the magnetic metals Cr, Fe and Co too low in energy beside many of their compounds, so one that has been made can seem unstable, most of all where that element is among its competing phases."], "values": {"magnetic_order": "none", "kind_of_order_is_decided_in_this_method": true, "net_moment_μB_per_formula_unit": 0.0}, "structure": {"cell": {"a": 5.315, "b": 6.095, "c": 7.134, "beta": 103.77}, "sites": [["La", "2e", 0.0686, 0.25, 0.4117], ["Mg", "2e", 0.0283, 0.25, 0.8938], ["Mg", "4f", 0.4825, 0.5023, 0.2123], ["Co", "2e", 0.6967, 0.25, 0.5193]], "relaxed_in": "r²SCAN", "starting_structure": "a calculated one from the Alexandria database"}, "ground_state": {"method": "r²SCAN", "program": "dft", "energy_above_hull_meV_per_atom": 139}, "notes_on_the_results": {"notes": ["No lower state came from starting with parallel or opposed spins. The first, coarse run had moments, which died in the relaxation."]}}